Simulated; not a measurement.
{"formula": "Ba6IrP2Br3", "space_group": "C2/m", "property": "lattice thermal conductivity", "of": {"temperature_K": 600}, "method": {"name": "the phonons' Boltzmann equation with three-phonon, four-phonon and isotope scattering, and wave-like tunnelling between branches, on forces from r²SCAN+rVV10", "program": "The DFT code, phono3py 4.13 and FourPhonon 1.3, with our own scripts for the force constants", "known_error": "In our test of r²SCAN near 300 K on 7 crystals with such strongly damped phonons, it was typically a factor of 1.4 from the measured value, and mostly too low."}, "notes": ["The crystal is taken as perfectly ordered, and any mixing of its elements on one kind of site, as in a solid solution, would usually lower the conductivity, and greatly if their masses differ widely.", "The conductivity is a mean over directions, for the perfect lattice as it is at 0 K, whether or not that survives to this temperature.", "The force constants were fitted to the forces in 118 randomly displaced supercells, with Born charges found by perturbation theory with r²SCAN.", "The strongest bonds set the cubic forces' share, which says little of a loosely held atom.", "The carriers' medians are weighted by the heat that each mode carries, and that of the free path needn't be the product of the other two. These medians follow whichever modes still carry the heat, so more scattering can raise them.", "Branches are counted from the lowest at each wavevector.", "The phonons' mesh has 810 wavevectors, and a listed mode's share of the heat is that of all its equivalent wavevectors together. The modes nearest Γ also stand for the longer waves that the mesh misses, so their shares, and those of the lowest frequencies, depend on the mesh. The four-phonon rates are sampled at random, so the lifetime and share of a mode that is scattered mostly that way can be far off.", "Tunnelling between branches is in the conductivity, and is left out of the shares of the heat and of the medians.", "An element's sites are numbered in the order in which the structure lists them.", "Wavevectors q are in the reciprocal axes of the conventional cell.", "The values leave out spin–orbit coupling.", "The remaining notes are on the crystal's structure and ground state.", "In our tests on compounds of Rh, Ir, Pd, Pt or Au with oxygen or a halogen, the gap in r²SCAN+rVV10 was typically 30 to 50% narrower than HSE06's, which may itself be too wide."], "caution": "Some of these results are doubtful; see the notes after them.", "structure": {"cell": {"a": 7.955, "b": 13.778, "c": 8.254, "beta": 108.76}, "sites": [["Ba", "4i", 0.2528, 0, 0.789], ["Ba", "8j", 0.2321, 0.1617, 0.2112], ["Ir", "2a", 0, 0, 0], ["P", "4g", 0, 0.3335, 0], ["Br", "2d", 0, 0.5, 0.5], ["Br", "4h", 0, 0.1686, 0.5]], "relaxed_in": "r²SCAN+rVV10", "starting_structure": "a calculated one from the Alexandria database"}, "values": {"conductivity_W_per_m_K": 0.72, "conductivity_by_axis_W_per_m_K": {"a": 0.85, "b": 0.77, "c": 0.57}, "principal_conductivities_W_per_m_K": [0.53, 0.77, 0.85], "isotopically_pure_conductivity_W_per_m_K": 0.72, "conductivity_in_100_nm_grains_W_per_m_K": 0.64, "conductivity_by_axis_within_one_100_nm_grain_W_per_m_K": {"a": 0.74, "b": 0.69, "c": 0.51}, "frequency_below_which_heat_is_carried_in_100_nm_grains_cm-1": {"50%": 37, "90%": 83}, "percent_of_heat_by_the_lowest_three_branches_in_100_nm_grains": 65, "lattice_thermal_diffusivity_mm2_per_s": 0.62, "isochoric_heat_capacity_MJ_per_m3_K": 1.15, "heat_carriers": {"median_free_path_nm": 9.1, "median_speed_km_per_s": 1.5, "median_lifetime_ps": 5.8, "percent_of_heat_capacity_that_carries_half_the_heat": 2.0}, "frequency_below_which_heat_is_carried_cm-1": {"50%": 35, "90%": 77}, "percent_of_heat_by_frequency_cm-1": {"0 to 20": 21, "20 to 40": 38, "40 to 60": 25, "60 to 80": 6, "80 to 100": 3, "100 to 120": 2, "over 120": 5}, "percent_of_heat_by_branch": {"1": 25, "2": 21, "3": 23, "4": 5, "5": 6, "6": 5, "7 to 36": 15}, "modes_that_carry_the_most_heat": [{"branch": 3, "at": "q = (1/9, 0, 0)", "equivalent_wavevectors": 2, "frequency_cm-1": 16, "speed_km_per_s": 3.2, "lifetime_ps": 29, "percent_of_heat": 2.3}, {"branch": 1, "at": "q = (1/9, 0, −1/9)", "equivalent_wavevectors": 2, "frequency_cm-1": 9, "speed_km_per_s": 1.6, "lifetime_ps": 91, "percent_of_heat": 1.8}, {"branch": 1, "at": "q = (0, 1/5, 1/9)", "equivalent_wavevectors": 4, "frequency_cm-1": 11, "speed_km_per_s": 1.7, "lifetime_ps": 40, "percent_of_heat": 1.5}, {"branch": 3, "at": "q = (0, 1/5, 0)", "equivalent_wavevectors": 2, "frequency_cm-1": 17, "speed_km_per_s": 3.4, "lifetime_ps": 16, "percent_of_heat": 1.4}, {"branch": 3, "at": "q = (0, 0, 1/9)", "equivalent_wavevectors": 2, "frequency_cm-1": 14, "speed_km_per_s": 2.9, "lifetime_ps": 20, "percent_of_heat": 1.3}, {"branch": 3, "at": "q = (1/9, 1/5, −1/9)", "equivalent_wavevectors": 4, "frequency_cm-1": 24, "speed_km_per_s": 3.1, "lifetime_ps": 9.2, "percent_of_heat": 1.2}, {"branch": 1, "at": "q = (0, 1/5, 0)", "equivalent_wavevectors": 2, "frequency_cm-1": 8, "speed_km_per_s": 1.6, "lifetime_ps": 57, "percent_of_heat": 1.2}, {"branch": 2, "at": "q = (1/9, 0, −1/9)", "equivalent_wavevectors": 2, "frequency_cm-1": 9, "speed_km_per_s": 1.6, "lifetime_ps": 60, "percent_of_heat": 1.1}], "heat_capacity_weighted_anharmonic_linewidth_percent_of_frequency": 4.8, "that_linewidth_without_four_phonon_scattering_percent": 2.1, "cubic_forces_at_classical_thermal_displacements_percent_of_harmonic": 28, "four_phonon_percent_of_heat_carrying_phonons_scattering": 20, "tunnelling_percent_of_conductivity": 22}, "ground_state": {"method": "r²SCAN+rVV10", "program": "dft", "energy_above_hull_meV_per_atom": 1, "magnetic_order": "none"}, "notes_on_the_results": {"notes": ["The direction of the lowest principal value lies 3° from the normal to a and b.", "The conductivity would be 36% higher without four-phonon scattering, and unchanged in the relaxation-time approximation.", "Our own correction for the longest sound waves, which phono3py's mesh samples poorly, gives 6% of the conductivity.", "The grains' walls are taken to scatter every phonon. The conductivity in grains includes 0.16 W/(m K) of tunnelling, which was calculated again with the walls' scattering added to the modes' widths. The values by axis within one grain include tunnelling.", "Tunnelling isn't calculated again for the mean values without four-phonon scattering and with one isotope of each element, but is held at 0.16 W/(m K).", "By the fitted force constants, the lowest optical mode at Γ is 56 cm⁻¹, with 71% of its kinetic energy on Ir and 19% on Ba; and the lowest mode of the waves that double the cell, at q = (0, 0, 1/2), is 32 cm⁻¹, moving the atoms mostly along a, with 72% of its kinetic energy on Ba (46% on Ba2 and 26% on Ba1) and 23% on Ir. Under 40 cm⁻¹ the fit can be off by tens of cm⁻¹, and can hide a weak instability. A mode can be low because its atoms are heavy, so these shares needn't show which atom is held most loosely.", "At 600 K its phonons are strongly damped. Heat then also shifts their frequencies, which is left out, and can change the value by a third or more.", "A separate calculation of its harmonic spectrum, by frozen waves, found no imaginary mode at its own wavevectors."]}, "run_times": {"this_property": ["Drawing of randomly displaced supercells: 1 s on 4 vCPUs (AMD EPYC).", "r²SCAN+rVV10 single point, 122 runs: from 4 s (36 atoms, 4 k-points) to 38 s (48 atoms, 4 k-points) on 16 vCPUs, summing to 22 min.", "r²SCAN DFPT permittivity and Born charges with their ground state (12 atoms, 32 k-points, further k-points of its own for the field's response): 48 s on 16 vCPUs (Intel Xeon).", "phono3py and FourPhonon, phonon Boltzmann transport with three-phonon scattering and randomly sampled four-phonon processes, after a fit of force constants to given forces (12 atoms, 810 three-phonon q-points): 6.4 min on 16 vCPUs (AMD EPYC).", "Together these used 7.9 vCPU-hours."]}}